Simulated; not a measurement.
{"formula": "Gd3Ni13B2", "space_group": "P6/mmm", "property": "Mössbauer parameters", "of": {"nucleus": "155Gd"}, "method": {"name": "r²SCAN", "program": "dft", "known_error": "In our tests its isomer shifts missed 17 measured ones by 0.02 mm/s on average, of a range of 0.7."}, "notes": ["The parameters are for atoms at rest. Velocities are for the γ ray of 86.5 keV. The coupling is eQVzz, for the ground level's tabulated quadrupole moment Q of +1270 mb (Stone, IAEA, INDC(NDS)-0833, 2021). A site's number counts its element's sites in the structure's order.", "The isomer shift is against a source in SmPd₃, from the density at the nucleus by a straight line that is fitted to the measured shifts of 17 sites. Thirteen of those sites are in closely related silicides, and none is in an oxide. In our tests on three metals, Vzz was 0.4 to 1.6 times the measured one.", "Spin–orbit coupling is left out, which can move the gradients at and beside Gd. In our tests it moved some heavy elements' by next to nothing, and Bi's in Bi₂Se₃ by over half.", "The gradients are those of the magnetic state, whose order, uneven filling of the orbitals or slight distortion can give a site a gradient or an asymmetry that the structure's symmetry forbids.", "The remaining notes are on the crystal's structure and ground state.", "r²SCAN can give a metal moments that are too large, or that the real one lacks, and can choose the wrong order."], "structure": {"cell": {"a": 4.931, "c": 10.804}, "sites": [["Gd", "1a", 0, 0, 0], ["Gd", "2e", 0, 0, 0.3275], ["Ni", "3g", 0.5, 0, 0.5], ["Ni", "4h", "1/3", "2/3", 0.3197], ["Ni", "6i", 0.5, 0, 0.1336], ["B", "2c", "1/3", "2/3", 0]], "relaxed_in": "r²SCAN", "starting_structure": "a calculated one from the Open Quantum Materials Database"}, "values": {"sites": {"Gd1": {"isomer_shift_mm_per_s": 0.18, "quadrupole_coupling_mm_per_s": 9.16, "Vzz_1e21_V_per_m2": 20.8, "asymmetry": 0, "Vzz_axis": "along c"}, "Gd2": {"isomer_shift_mm_per_s": 0.25, "quadrupole_coupling_mm_per_s": 5.51, "Vzz_1e21_V_per_m2": 12.5, "asymmetry": 0, "Vzz_axis": "along c"}}, "mean_isomer_shift_mm_per_s": 0.22}, "ground_state": {"method": "r²SCAN", "program": "dft", "energy_above_hull_meV_per_atom": 3, "magnetic_order": "ferrimagnetic"}, "notes_on_the_results": {"notes": ["No hyperfine field is given, since in our tests at Eu and Gd its contact part was 3 to 8 times the whole measured field."]}, "run_times": {"this_property": ["r²SCAN single point with electric field gradients, 2 runs (18 atoms, spin-polarised): 51 s (500 k-points) and 89 s (1,014 k-points) on 16 vCPUs (AMD EPYC)."]}}